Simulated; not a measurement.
{"formula": "Ba2ThTiS6", "space_group": "C2/m", "property": "effective masses", "method": {"name": "r²SCAN+rVV10 without spin–orbit coupling or phonons, as the bare bands' conductivity masses, averaged over each edge's carriers at 300 K", "program": "The DFT code and BoltzTraP2 26.3.1", "known_error": "We have no test on the bands of thorium, whose masses depend strongly on the functional."}, "notes": ["A carrier's mass is the harmonic mean over directions.", "The distance to the next band is the least at one k-point, among the states within 0.1 eV of the edge.", "In reality an actinide's 5f bands are much changed by spin–orbit coupling and by correlation, which are left out, so the figures for any edge that is made of them are only a rough guide.", "Coordinates of k are in the reciprocal axes of the conventional cell."], "caution": "The crystal's structure or ground state is in some doubt; see the notes after the results.", "structure": {"cell": {"a": 12.291, "b": 7.092, "c": 7.274, "beta": 125.22}, "sites": [["Ba", "4i", 0.2457, 0, 0.7373], ["Th", "2a", 0, 0, 0], ["Ti", "2d", 0, 0.5, 0.5], ["S", "4i", 0.2659, 0, 0.1895], ["S", "8j", 0.0417, 0.262, 0.3082]], "relaxed_in": "r²SCAN+rVV10", "starting_structure": "a calculated one from the Alexandria database"}, "values": {"electron_mass_mₑ": 0.84, "electron_masses_by_direction_mₑ": {"along b": 0.56, "along c": 0.73, "normal to the bc plane": 2.3}, "electron_density_of_states_mass_mₑ": 1.9, "effective_density_of_conduction_states_at_300_K_per_cm3": 6.7e+19, "conduction_bottom_at": "zone-boundary point k = (1, 0, 0)", "distance_to_the_next_conduction_band_eV": 0.05, "hole_mass_mₑ": 1.2, "hole_masses_by_direction_mₑ": {"along b": 0.63, "at 4° from c": 1.2, "at 4° from the normal to the bc plane": 8.1}, "hole_density_of_states_mass_mₑ": 2.1, "effective_density_of_valence_states_at_300_K_per_cm3": 7.4e+19, "valence_top_at": "zone-boundary point k = (1, 0, 0)", "distance_to_the_next_valence_band_eV": 0.27}, "ground_state": {"method": "r²SCAN+rVV10", "program": "dft", "energy_above_hull_meV_per_atom": 81, "magnetic_order": "none"}, "notes_on_the_results": {"notes": ["The remaining notes are on the crystal's structure and ground state.", "At its size, the gap in r²SCAN+rVV10 is typically 20 to 40% too narrow, by our tests, and can be under half the real one."]}, "run_times": {"this_property": ["r²SCAN+rVV10 single point with band energies, 6 runs (10 atoms, 48 k-points): from 7 s (bands at 57 k-points) to 22 s (bands at 320 k-points) on 16 vCPUs (Intel Xeon), summing to 66 s.", "BoltzTraP2, band interpolation and Boltzmann transport (10 atoms, 8 bands, 717 irreducible k-points): 27 s on 4 vCPUs (Intel Xeon).", "Together these used 19 vCPU-minutes."]}}